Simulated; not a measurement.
{"step": "Mo(acac)2* → Mo(CH3C(O)CC(CH3)O)(acac)* + H*", "abbreviations": {"acac": "acetylacetonate, C5H7O2"}, "face": "Mo(110)", "about": "Part of a network of reactions for the thermal atomic layer deposition of Mo on itself. The slab was cut from the crystal at rev-vdW-DF2's lattice (a = 3.149 Å), and is 6.7 Å thick, with its lowest 50% of atoms held. In rev-vdW-DF2's tests of this slab with Cl, CO and an adatom, a finer k-mesh than the energies' moved an energy of adsorption by up to 0.03 eV (1.5%), a wider cell (where the site was the same) by 0.02 eV (0.8%), and more held layers by 0.02 eV (0.9%), where the percentages are of those energies' mean size. ", "method": "Plane-wave PAW DFT in our DFT code. rev-vdW-DF2 made the structures and vibrations, from starts that learned potentials proposed, and r²SCAN+rVV10, optB88-vdW and RPBE are single points on those structures. optB88-vdW is close kin to rev-vdW-DF2, so their agreement shows little, and RPBE has no dispersion, so it binds large fragments too weakly. A star marks what is adsorbed. Each fragment is alone in its cell on a clean face, where a film that grows is crowded and rough. Energies are electronic, with no zero-point energy unless they say so. The slab is Mo100, with its lowest 50 atoms held, in a cell of 1.75 nm² by 25 Å, with a dipole correction. Its k-mesh is 2×2 shifted for structures and 3×3 for energies, which are extrapolated from a Gaussian smearing of 0.2 eV. Each energy had a search for lower electronic states. rev-vdW-DF2's also tested for a magnet, and the other methods have spin only where it found one. Wavenumbers are with the slab held still, so by the reduced mass the stretch of a bond to one of its atoms is too low, by up to about half where that atom is much the lighter. Reactants and products are each at their lowest found, and apart, from runs that aren't among those timed here. Atoms count as bonded within 1.22 times the sum of their covalent radii plus 0.1 Å, and hollows of different stacking aren't told apart.", "search": "The learned potential PET-MAD began 18 scans and 40 guesses with the bonds half made, and refined the lowest, which it also tried at 24 other places. Another learned potential climbed from 32 copies of the lowest tops. DFT tried 2 of the lowest paths, and a lower one may exist. Moves between sites and conformers are taken to be faster than the step. One calculator jumped between all these structures, which is the likely cause of any warning on its trajectory's energy.", "known_errors": ["Against 15 barriers of small molecules on Ru, Rh, Ir and NiAl, derived from measurements (three are those of functionals that match molecular beams, one of them RPBE), the mean absolute error was 0.41 eV (46% of the mean size) in rev-vdW-DF2, 0.50 (55%) in r²SCAN+rVV10, 0.35 (39%) in optB88-vdW and 0.16 (18%) in RPBE. On average rev-vdW-DF2 put the 7 from the gas 0.56 eV (77%) too low, the 5 splittings on the surface 0.29 eV (31%) too low and the 3 recombinations 0.28 eV (22%) too high. In rev-vdW-DF2, 29 differences between them of over 0.2 eV (0.87 on average) were 58% off, and 86% had the right sign. So rev-vdW-DF2 missed our pass mark (0.2 eV and 25%, with differences under 50% off and 85% right in sign). RPBE met it. Trends between faces are barely tested. No measured case had a halogen, a precursor or a large ligand, or was on Mo or a silicide.", "In all 26 whole reactions that were checked against tabulated enthalpies (of metal halides, carbonyls and RuO₄), all four methods put the way from the gaseous precursor to the film too far uphill, by a mean 1.6 to 1.9 eV a molecule (47% to 57% of the mean size). Their spread doesn't show this error, and how it's shared among the steps is unknown.", "A random 162 steps were searched again on PET-MAD alone, about three times as hard and from another seed. In rev-vdW-DF2 its top was over 0.1 eV lower (about 14% of a typical barrier) in 24, and that much higher in 11. Only 10 of the lower ones were converged saddles that lead to the products, and those were at most 0.5 eV lower.", "As a test of the program alone, VASP made r²SCAN+rVV10 single points on the same structures for 1099 steps of smaller fragments without spin. Its barriers differed from our DFT code's by a mean 0.004 eV (0.6% of their mean size), and by at most 0.03."], "outcome": "The top is a saddle that was converged on DFT's forces, with a negative curvature along its mode. DFT relaxations from its two sides gave the structures before and after it. Those could stop at 0.05 eV/Å, so either may be a shelf and no true minimum.", "top_above_the_reactants_eV": {"rev-vdW-DF2": 1.2, "r²SCAN+rVV10": 1.31, "optB88-vdW": 1.22, "RPBE": 1.02, "range": "0.29 eV, 24% of their mean size (0.11 eV without RPBE)"}, "reaction_energy_eV": {"rev-vdW-DF2": -0.6, "r²SCAN+rVV10": -0.6, "optB88-vdW": -0.62, "RPBE": -0.77, "range": "0.17 eV, 26% of their mean size (0.02 eV without RPBE)", "signs": "agree"}, "rates": {"about": "By transition-state theory, at kT/h over the highest in free energy of the top and the two sides, with no tunnelling, diffusion or count of equivalent paths. Where two fragments meet, a constant is per site, and is to be multiplied by both coverages. The adsorbate's atoms vibrate harmonically on a rigid slab, with imaginary modes and those under 50 cm⁻¹ raised to that, which understates the entropy of what is loosely bound.", "°C": [200, 300, 400], "forward": {"rev-vdW-DF2_zero_point_change_to_the_top_eV": -0.14, "rev-vdW-DF2_prefactor_over_the_top_at_300_°C_per_s": "1.1e+13", "log10_rate_constant_per_s": {"rev-vdW-DF2": [1.7, 3.7, 5.2], "r²SCAN+rVV10": [0.5, 2.8, 4.4], "optB88-vdW": [1.5, 3.5, 5.0], "RPBE": [3.5, 5.3, 6.5], "range": [3.0, 2.5, 2.1], "range_without_RPBE": [1.2, 0.9, 0.8]}}, "backward": {"rev-vdW-DF2_zero_point_change_to_the_top_eV": -0.07, "rev-vdW-DF2_prefactor_over_the_top_at_300_°C_per_s": "2.9e+13", "log10_rate_constant_per_s": {"rev-vdW-DF2": [-4.9, -1.7, 0.6], "r²SCAN+rVV10": [-6.1, -2.7, -0.2], "optB88-vdW": [-5.4, -2.0, 0.4], "RPBE": [-5.0, -1.7, 0.6], "range": [1.2, 1.0, 0.8], "range_without_RPBE": [1.2, 1.0, 0.8]}}}, "in_rev-vdW-DF2": {"apart": {"Mo(acac)2*": "Mo to 4 Mo; C to 1 Mo (×6); H to 1 Mo (×4); C to 3 Mo (×2); O to 1 Mo (×4)", "Mo(CH3C(O)CC(CH3)O)(acac)*": "Mo to 4 Mo; C to 1 Mo (×5); H to 1 Mo; C to 2 Mo (×2); O to 1 Mo (×3); O to 2 Mo", "H*": "H to 3 Mo"}, "along_the_path": {"before": {"eV_against_the_top_on_the_structures_mesh": -0.52, "parting_C8–H9_Å": 1.13, "bonded": "Mo to 4 Mo; C to 1 Mo (×5); C to 2 Mo; H to 1 Mo (×2); O to 1 Mo (×3); C to 3 Mo"}, "top": {"eV_against_the_top_on_the_structures_mesh": 0.0, "parting_C8–H9_Å": 1.55, "bonded": "Mo to 4 Mo; C to 1 Mo (×4); C to 2 Mo (×2); H to 1 Mo (×2); O to 1 Mo (×3); C to 3 Mo"}, "after": {"eV_against_the_top_on_the_structures_mesh": -0.79, "parting_C8–H9_Å": 2.6, "bonded": "Mo to 4 Mo; C to 1 Mo (×5); C to 2 Mo; H to 3 Mo; O to 1 Mo (×3); C to 3 Mo; H to 1 Mo"}}, "at_the_top": {"bonds_to_the_slab_Å": {"Mo1–Mo(s)": [2.53, 2.72, 2.9, 3.15], "C6–Mo(s)": [2.58], "C8–Mo(s)": [2.1, 2.36], "H9–Mo(s)": [1.83], "C10–Mo(s)": [2.53, 2.56], "O15–Mo(s)": [2.08], "C20–Mo(s)": [2.42], "O21–Mo(s)": [2.11], "C22–Mo(s)": [2.27], "C24–Mo(s)": [2.52, 2.61, 2.67], "C25–Mo(s)": [2.6], "H27–Mo(s)": [2.05], "O29–Mo(s)": [2.14]}, "own_bonds_Å": {"Mo1–C6": 2.54, "C2–C6": 1.5, "Mo1–O7": 1.99, "C6–O7": 1.36, "C6–C8": 1.43, "C8–C10": 1.49, "C10–C11": 1.52, "Mo1–O15": 2.13, "C10–O15": 1.43, "C16–C20": 1.5, "Mo1–O21": 2.03, "C20–O21": 1.41, "C20–C22": 1.43, "C22–C24": 1.46, "C24–C25": 1.51, "C25–H27": 1.15, "Mo1–O29": 2.09, "C24–O29": 1.41}, "bader_charge_e": -2.26, "bader_charges_e": {"Mo1": 1.32, "C2": 0.02, "C6": 0.46, "O7": -1.05, "C8": -0.41, "C10": 0.21, "C11": 0.03, "O15": -1.06, "C16": -0.01, "C20": 0.28, "O21": -1.09, "C22": -0.17, "C24": 0.27, "C25": -0.03, "O29": -1.09}, "work_function_eV": {"clean": 4.84, "with_it": 4.03}, "d_band_centre_of_the_bonded_atoms_when_clean_eV": -0.2, "largest_move_of_a_slab_atom_Å": 0.18, "wavenumbers_cm-1": "1107i 67 83 85 96 123 135 150 155 184 185 202 215 221 231 246 250 255 261 276 283 289 313 330 355 369 379 390 422 439 451 528 530 544 554 581 593 615 625 680 779 798 811 865 899 920 966 967 984 1005 1008 1032 1044 1060 1119 1141 1166 1175 1228 1303 1324 1330 1337 1341 1361 1366 1381 1408 1411 1425 1426 1477 1519 1581 2327 2578 2837 2900 2919 2927 2950 2965 2977 3024 3031 3038 3060", "structure_Å": "Mo1 0.00 0.00 2.11; C2 -2.63 -2.62 2.91; H3 -2.65 -2.90 3.98; H4 -2.95 -3.51 2.34; H5 -3.38 -1.82 2.78; C6 -1.24 -2.16 2.59; O7 -0.78 -1.23 3.46; C8 -0.26 -2.90 1.84; H9 -0.99 -4.23 1.51; C10 1.21 -2.77 2.06; C11 1.85 -3.58 3.17; H12 1.53 -4.63 3.12; H13 1.55 -3.15 4.14; H14 2.95 -3.54 3.11; O15 1.60 -1.40 2.17; C16 2.42 3.53 2.75; H17 2.26 4.59 3.01; H18 3.37 3.46 2.13; H19 2.70 2.96 3.65; C20 1.21 2.92 2.11; O21 1.35 1.52 2.04; C22 -0.07 3.51 2.36; H23 -0.08 4.45 2.91; C24 -1.36 2.87 2.11; C25 -2.55 3.58 2.69; H26 -2.26 4.45 3.30; H27 -3.35 4.01 1.98; H28 -3.14 2.88 3.30; O29 -1.47 1.48 2.23; Mo(s) -0.86 -1.36 0.16; Mo(s) -1.72 1.22 0.12; Mo(s) 2.03 -1.37 0.13; Mo(s) 1.13 1.22 -0.04; Mo(s) 0.13 -3.99 0.09; Mo(s) 0.16 3.82 0.12; Mo(s) -2.59 3.76 0.10"}}, "notes": ["Whatever has over nine atoms other than H is in a wider cell than the rest. Each energy is taken against its own cell's clean slab."], "run_times": ["a search for a fragment's poses with the learned potential PET-MAD (129 atoms): 1,182 s on 16 vCPUs (AMD EPYC).", "a search for a step's saddles with the learned potential PET-MAD (129 atoms): 815 s on 16 vCPUs (AMD EPYC).", "rev-vdW-DF2 search for a saddle and its ends in our DFT code, with the learned potential PET-MAD choosing the steps (129 atoms): 1,544 s on 16 vCPUs (AMD EPYC).", "rev-vdW-DF2 relaxation of a slab in our DFT code (100 atoms): 112 s on 16 vCPUs (AMD EPYC).", "rev-vdW-DF2 single point on a slab in our DFT code, with a search for lower electronic states, 2 runs (100 atoms): 64 to 610 s each on 16 vCPUs (AMD EPYC).", "r²SCAN+rVV10 single point on a slab in our DFT code, with a search for lower electronic states, 2 runs (100 to 129 atoms): 253 to 399 s each on 16 vCPUs (AMD EPYC).", "optB88-vdW single point on a slab in our DFT code, with a search for lower electronic states, 2 runs (100 to 129 atoms): 78 to 123 s each on 16 vCPUs (AMD EPYC).", "RPBE single point on a slab in our DFT code, with a search for lower electronic states, 2 runs (100 to 129 atoms): 63 to 110 s each on 16 vCPUs (AMD EPYC).", "searches for saddles and their ends with a learned potential, and not DFT (129 atoms): 10 s on one shared H100.", "a run of our DFT code that needed more memory (129 atoms): 870 s on 16 vCPUs (Intel Xeon).", "rev-vdW-DF2 single point on a slab in our DFT code, with a search for lower electronic states (129 atoms): 447 s on 32 vCPUs (AMD EPYC).", "rev-vdW-DF2 force constants of an adsorbate by finite differences in our DFT code, 5 runs (129 atoms): 1,361 to 3,888 s each on 16 vCPUs (AMD EPYC, Intel Xeon)."]}